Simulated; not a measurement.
{"formula": "Ca2AlO3Cl", "space_group": "P4/nmm", "property": "effective masses", "method": {"name": "r²SCAN+rVV10 without spin–orbit coupling or phonons, as the bare bands' conductivity masses, averaged over each edge's carriers at 300 K", "program": "The DFT code and BoltzTraP2 26.3.1", "known_error": "In our tests against HSE06 with spin–orbit coupling, r²SCAN's mean masses were 8% off for the electrons of 12 semiconductors and 13% off for the holes of nine, which were mostly too light."}, "notes": ["A carrier's mass is the harmonic mean over directions.", "The distance to the next band is the least at one k-point, among the states within 0.1 eV of the edge.", "Values are capped at 50 mₑ. A heavier mass is only rough, and the interpolation's noise can make it far too light.", "The remaining notes are on the crystal's structure and ground state.", "The gap in r²SCAN+rVV10 is typically 20 to 30% too narrow, by our tests."], "values": {"electron_mass_mₑ": 0.8, "electron_masses_by_direction_mₑ": {"in the ab plane": 0.58, "along c": 3.3}, "electron_density_of_states_mass_mₑ": 0.88, "effective_density_of_conduction_states_at_300_K_per_cm3": 2.1e+19, "conduction_bottom_at": "Γ", "distance_to_the_next_conduction_band_eV": 0.36, "hole_mass_mₑ": 1.3, "hole_masses_by_direction_mₑ": {"in the ab plane": 0.86, "along c": "over 50"}, "hole_density_of_states_mass_mₑ": 3.0, "effective_density_of_valence_states_at_300_K_per_cm3": 1.3e+20, "valence_top_at": "M", "distance_to_the_next_valence_band_eV": 0.0}, "structure": {"origin_choice": 2, "cell": {"a": 3.665, "c": 14.015}, "sites": [["Ca", "2c", 0.25, 0.25, 0.089], ["Ca", "2c", 0.25, 0.25, 0.3303], ["Al", "2c", 0.25, 0.25, 0.8001], ["O", "2c", 0.25, 0.25, 0.9281], ["O", "4f", 0.75, 0.25, 0.2233], ["Cl", "2c", 0.25, 0.25, 0.5846]], "relaxed_in": "r²SCAN+rVV10", "starting_structure": "a calculated one, made by putting other elements into a structure from the Materials Project or the Crystallography Open Database and relaxing it with the learned potential PET-OMat"}, "ground_state": {"method": "r²SCAN+rVV10", "program": "dft", "energy_above_hull_meV_per_atom": 0, "magnetic_order": "none"}, "notes_on_the_results": {"notes": ["Holes, whose edge lies at M: 0.86 mₑ in the ab plane and over 10000 along c, with a harmonic mean of 1.29. Their density-of-states mass, with all bands and valleys, is 2.99 mₑ. Two bands meet at the edge, to within 5 meV."]}, "run_times": {"this_property": ["r²SCAN+rVV10 single point with band energies, 2 runs (14 atoms, 50 k-points): 7 s (bands at 1 k-point) and 19 s (bands at 40 k-points) on 4 vCPUs (Intel Xeon).", "r²SCAN+rVV10 single point with band energies, 4 runs (14 atoms, 50 k-points): from 9 s (bands at 95 k-points) to 19 s (bands at 320 k-points) on 16 vCPUs (Intel Xeon), summing to 55 s.", "BoltzTraP2, band interpolation and Boltzmann transport (14 atoms, 4 bands, 227 irreducible k-points): 3 s on 4 vCPUs (Intel Xeon).", "Together these used 17 vCPU-minutes."]}}